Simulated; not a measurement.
{"series": "Zn in place of Al at the grain boundaries of Al3Sc (L12)", "what_changes": "the boundary", "about": "These values are gathered from the members' own records, and the series may have further members that aren't given here. A pair of members is compared in the methods that have both. The methods disagree on it if two put it in opposite orders, each by more than any stated margin, and it's otherwise too close to tell if one is within that margin. Signs are counted likewise. A percentage is null where the mean size is within the margin. Agreement between methods doesn't show that they're right.", "quantities": [{"quantity": "segregation energy, in eV: the guest's lowest form at the boundary less its lowest in the bulk, so negative where it's bound", "methods_and_checks": ["r²SCAN relaxations, from a learned potential's search, with the other methods as single points on those structures, scaled to their own lattices. They're at 0 K, with one guest in a small periodic cell. A guest is kept to its named sort of site, in the bulk too, though it may prefer another. In our tests on 6 cases in conducting compounds, twice the area moved the lowest segregation energy by 0.03 eV on average (3% of the mean size, and at most 0.05 eV), and the change in the work of separation by 0.02 eV on average (2% of the mean size, and at most 0.03 eV). Harder searches on other potentials found a form over 0.05 eV lower, in the bulk or at the boundary, in 1 of 20 random cases, and on the faces in 1 of 20. The wider cells were of NiAl, RuAl and TiN, the searches were in those, ZrN and TaN, and neither had a silicide or an antisite. Too few measurements could be compared to pass or fail our segregation energies in conducting compounds. Against the only one, a loosely measured free energy in NiAl, r²SCAN bound the guest too strongly, by 438% of the measured size."], "members": [{"member": "Σ5 (210)[001] symmetric tilt boundary", "r²SCAN": -0.31, "PBEsol": -0.28, "RPBE": -0.23}, {"member": "Σ5 (310)[001] symmetric tilt boundary", "r²SCAN": -0.27, "PBEsol": -0.25, "RPBE": -0.2}], "agreement": {"margin": 0.05, "all methods": {"on_each_member's_sign": {"agree": 2, "disagree": 0}, "on_each_pair's_order": {"agree": 0, "disagree": 0, "too_close_to_tell": 1}}, "PBEsol against r²SCAN": {"on_each_member's_sign": {"agree": 2, "disagree": 0}, "on_each_pair's_order": {"agree": 0, "disagree": 0, "too_close_to_tell": 1}, "mean_difference": 0.025, "mean_absolute_difference_as_percent_of_the_mean_size": 8.6, "mean_absolute_difference_in_changes_between_members_as_percent_of_their_mean_size": null}, "RPBE against r²SCAN": {"on_each_member's_sign": {"agree": 2, "disagree": 0}, "on_each_pair's_order": {"agree": 0, "disagree": 0, "too_close_to_tell": 1}, "mean_difference": 0.075, "mean_absolute_difference_as_percent_of_the_mean_size": 25.9, "mean_absolute_difference_in_changes_between_members_as_percent_of_their_mean_size": null}}}, {"quantity": "change in the ideal work of separation, in eV for each guest, when the boundary is parted into two free faces, with the guest in its lowest form on or just under either face", "methods_and_checks": ["r²SCAN relaxations, from a learned potential's search, with the other methods as single points on those structures, scaled to their own lattices. They're at 0 K, with one guest in a small periodic cell. A guest is kept to its named sort of site, in the bulk too, though it may prefer another. In our tests on 6 cases in conducting compounds, twice the area moved the lowest segregation energy by 0.03 eV on average (3% of the mean size, and at most 0.05 eV), and the change in the work of separation by 0.02 eV on average (2% of the mean size, and at most 0.03 eV). Harder searches on other potentials found a form over 0.05 eV lower, in the bulk or at the boundary, in 1 of 20 random cases, and on the faces in 1 of 20. The wider cells were of NiAl, RuAl and TiN, the searches were in those, ZrN and TaN, and neither had a silicide or an antisite. Too few measurements could be compared to pass or fail our changes to cohesion in conducting compounds. r²SCAN had the right sign for 0 of 2 guests that mechanical tests find to strengthen NiAl's boundaries, or for 2 of 2 with the guest left where the cut finds it. No other compound was checked."], "members": [{"member": "Σ5 (210)[001] symmetric tilt boundary", "r²SCAN": 0.2, "PBEsol": 0.2, "RPBE": 0.08}, {"member": "Σ5 (310)[001] symmetric tilt boundary", "r²SCAN": 0.13, "PBEsol": 0.13, "RPBE": 0.08}], "agreement": {"margin": 0.05, "all methods": {"on_each_member's_sign": {"agree": 2, "disagree": 0}, "on_each_pair's_order": {"agree": 0, "disagree": 0, "too_close_to_tell": 1}}, "PBEsol against r²SCAN": {"on_each_member's_sign": {"agree": 2, "disagree": 0}, "on_each_pair's_order": {"agree": 1, "disagree": 0}, "mean_difference": 0.0, "mean_absolute_difference_as_percent_of_the_mean_size": 0.0, "mean_absolute_difference_in_changes_between_members_as_percent_of_their_mean_size": 0.0}, "RPBE against r²SCAN": {"on_each_member's_sign": {"agree": 2, "disagree": 0}, "on_each_pair's_order": {"agree": 0, "disagree": 0, "too_close_to_tell": 1}, "mean_difference": -0.085, "mean_absolute_difference_as_percent_of_the_mean_size": 51.5, "mean_absolute_difference_in_changes_between_members_as_percent_of_their_mean_size": 100.0}}}]}